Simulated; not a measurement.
{"material": "amorphous C₅₁H₃₅Si₁₄ at 2.189 g/cm³", "family": "covalent amorphous films", "design": {"base": "C", "second": "Si", "second_percent": 14, "third": "H", "third_percent": 35, "fourth": null, "fourth_percent": 0, "packing": 90}, "nominal_atomic_percent": {"C": 51.0, "H": 35.0, "Si": 14.0}, "method": "One cell of this glass, which learned potentials quenched from the melt and DFT then relaxed. One cell's values scatter about the glass's. Springs hindered gas molecules from forming while it was hot, and where there is Si they also hinder any O from bonding to C or H. The density is an input. So fast a quench leaves far more dangling bonds than a real film has, and the composition may really crystallise or unmix. VASP then calculated the cells in r²SCAN+rVV10 at one k-point, without spin. A cell counts as relaxed if no force is over 0.15 eV/Å. A learned potential proposes how the ions follow a strain or a field, and directions in which it slides are pinned. That can leave one cell's modulus a fifth too high. The moduli are Voigt's averages, an upper bound. Neighbours are counted within 0.4 Å of the sum of their covalent radii but not across four-membered rings, and their means are over the atoms other than hydrogen. The mean bond length averages each kind of bond's median, and leaves out bonds to hydrogen. The formation energy is from the elements' crystals and molecules, whose runs had their own cutoff and k-meshes, with no correction. The electrons' responses are plain r²SCAN's. The spectrum is of independent electrons on a finer mesh, with the empty bands raised by HSE06's shift. The index is at 633 nm, from ε∞ in a finite field, with that spectrum's dispersion. A defect's absorption can pull a cell's index below √ε∞.", "check_against_measurements": {"summary": "Against measurements on deposited films, at their measured densities, this method's mean error, and its root-mean-square error in a change, were: Young's modulus 15% high and 31% (9 cases, and 4 with no value); index 31% high and 76% (10 cases, and 7 with no value); dielectric constant κ 4% low and 23% (13 cases, and 1 with no value). Over amorphous materials of all sorts, they were 1% high and 2% for 50 bond lengths, and 1% high and 13% for 53 coordination numbers. The index did no better than predicting no change. No formation energy or thermal conductivity was compared.", "properties": {"Young's modulus": {"bar": "missed, with an error in a change of 31%, against a bar of 22% and 143% for predicting no change", "least_change_taken_as_resolved": "37%"}, "dielectric constant κ": {"bar": "missed, with an error in a change of 23%, against a bar of 15% and 40% for predicting no change", "least_change_taken_as_resolved": "27%"}, "mean bond length": {"bar": "missed, with an error in a change of 2.7% among films, against a bar of 2% and 22% for predicting no change", "least_change_taken_as_resolved": "4%"}, "mean coordination number": {"bar": "missed, with an error in a change of 13% (15% among films), against a bar of 10% and 69% for predicting no change", "least_change_taken_as_resolved": "17%"}}, "failed": {"refractive index": "an error in a change of 76%, against a bar of 3.5% and 18% for predicting no change"}}, "atoms_in_the_cell": {"C": 67, "H": 46, "Si": 19}, "density_g_per_cm3": 2.189, "youngs_modulus_gpa": 139.81, "mean_coordination": 3.628, "mean_bond_length_angstrom": 1.691, "formation_energy_ev_per_atom": 0.24, "pressure_gpa": 10.574, "bulk_modulus_gpa": 125.692, "shear_modulus_gpa": 53.175, "hse06_gap_between_levels_at_gamma_ev": 0.926, "failures": ["It gave no response to a field. Its ε∞ was very uneven or far too large, as a level in the gap can make it, and is left out."], "structure_from_the_learned_potential": {"cubic_cell_side_angstrom": 10.165, "positions_angstrom": {"C": [[2.861, 5.834, 3.446], [1.878, 3.717, 2.164], [3.513, 7.818, 9.218], [8.899, 10.087, 4.523], [0.353, 3.151, 5.486], [0.337, 8.396, 9.756], [5.646, 2.142, 8.352], [1.607, 7.165, 6.239], [5.921, 7.177, 3.854], [3.464, 1.028, 8.376], [5.36, 2.919, 5.653], [8.583, 4.061, 3.489], [0.831, 3.629, 3.09], [1.216, 3.161, 4.386], [7.169, 7.298, 4.78], [9.413, 6.254, 10.109], [0.003, 7.115, 3.118], [4.177, 6.66, 9.992], [3.854, 8.653, 3.775], [0.692, 2.316, 6.552], [4.255, 2.269, 6.339], [6.233, 0.414, 2.338], [9.992, 7.417, 0.547], [7.157, 6.407, 1.711], [7.688, 8.115, 7.287], [0.395, 7.546, 5.543], [5.29, 5.757, 3.792], [1.922, 1.686, 6.667], [5.845, 1.405, 9.592], [2.548, 2.656, 4.548], [6.25, 10.015, 6.44], [2.953, 2.157, 5.823], [0.797, 9.28, 3.593], [4.972, 0.891, 2.68], [7.444, 1.262, 2.459], [6.209, 7.43, 2.291], [0.048, 9.599, 7.665], [5.702, 2.607, 4.355], [3.482, 8.533, 2.325], [2.654, 5.419, 7.626], [8.747, 6.45, 8.877], [4.462, 1.855, 7.659], [6.479, 3.11, 7.76], [7.24, 9.484, 7.451], [0.45, 7.915, 4.113], [3.431, 2.568, 3.479], [0.209, 0.211, 4.44], [7.544, 5.757, 6.81], [4.884, 8.094, 4.4], [9.788, 4.111, 2.638], [5.431, 6.239, 9.234], [2.789, 4.674, 8.954], [1.545, 6.452, 7.471], [4.198, 5.705, 2.726], [6.273, 3.593, 6.494], [8.158, 5.495, 7.999], [9.684, 8.623, 8.555], [3.108, 3.178, 2.249], [10.146, 7.802, 1.87], [4.731, 1.932, 3.556], [8.642, 7.746, 8.264], [7.042, 7.099, 6.363], [1.461, 9.714, 7.852], [3.217, 5.451, 0.044], [2.257, 0.655, 7.611], [7.241, 4.589, 5.945], [0.204, 9.257, 2.178]], "H": [[9.824, 6.746, 5.703], [6.772, 5.388, 1.706], [0.403, 1.165, 3.956], [8.293, 0.735, 4.901], [6.088, 7.094, 9.063], [2.482, 4.658, 6.855], [2.444, 8.203, 2.236], [1.859, 9.443, 3.578], [3.603, 5.887, 7.35], [3.014, 1.753, 9.107], [1.71, 4.425, 1.373], [5.96, 7.086, 6.58], [7.536, 8.294, 4.606], [6.841, 4.946, 5.013], [5.212, 9.767, 6.668], [0.554, 6.036, 7.666], [10.121, 8.401, 6.122], [2.695, 5.007, 4.131], [8.746, 9.227, 5.159], [3.243, 9.284, 4.414], [2.351, 0.79, 2.236], [1.972, 0.336, 0.212], [3.557, 8.692, 9.878], [2.323, 5.911, 0.497], [6.307, 3.636, 2.165], [8.068, 5.019, 3.452], [7.376, 6.648, 0.68], [6.012, 5.478, 9.742], [6.075, 5.051, 3.55], [8.141, 2.243, 5.525], [7.972, 6.65, 4.437], [8.11, 6.417, 2.226], [4.909, 8.238, 5.468], [2.003, 5.93, 2.793], [9.943, 6.074, 3.268], [3.54, 3.897, 8.761], [2.58, 7.375, 5.817], [2.869, 6.735, 4.044], [5.298, 3.936, 0.622], [1.796, 2.533, 0.034], [6.468, 9.623, 5.451], [0.7, 0.236, 5.405], [5.188, 5.826, 8.257], [6.311, 0.923, 6.358], [4.884, 5.467, 4.762], [4.154, 8.104, 8.376]], "Si": [[9.929, 2.62, 8.071], [6.863, 8.997, 1.585], [8.741, 3.568, 5.27], [6.51, 9.601, 9.334], [7.105, 2.918, 3.166], [1.808, 8.026, 8.622], [9.82, 4.635, 0.784], [4.416, 0.27, 9.794], [0.631, 9.993, 0.533], [7.187, 1.446, 0.628], [8.039, 3.746, 8.379], [4.125, 4.41, 1.359], [3.582, 0.145, 1.771], [4.511, 7.17, 1.631], [8.6, 9.931, 2.681], [8.113, 3.379, 0.354], [1.231, 3.697, 9.463], [8.781, 0.543, 7.575], [9.275, 1.289, 9.832]]}}, "structure_relaxed_by_dft": {"cubic_cell_side_angstrom": 10.165, "positions_angstrom": {"C": [[2.853, 5.906, 3.404], [1.889, 3.719, 2.183], [3.497, 7.855, 9.275], [9.037, 10.034, 4.619], [0.326, 3.088, 5.47], [0.288, 8.469, 9.748], [5.644, 2.149, 8.363], [1.532, 7.163, 6.168], [5.957, 7.181, 3.843], [3.446, 1.057, 8.4], [5.318, 2.954, 5.658], [8.567, 4.098, 3.489], [0.817, 3.609, 3.072], [1.186, 3.111, 4.371], [7.188, 7.3, 4.796], [9.401, 6.274, 10.083], [9.942, 7.074, 3.033], [4.188, 6.689, 9.982], [3.937, 8.736, 3.755], [0.678, 2.289, 6.56], [4.248, 2.269, 6.349], [6.293, 0.444, 2.324], [9.916, 7.476, 0.521], [7.105, 6.346, 1.656], [7.636, 8.107, 7.312], [0.492, 7.079, 5.331], [5.294, 5.786, 3.787], [1.909, 1.664, 6.669], [5.842, 1.41, 9.614], [2.537, 2.631, 4.553], [6.246, 10.056, 6.446], [2.935, 2.114, 5.822], [0.854, 9.085, 3.639], [5.026, 0.94, 2.658], [7.574, 1.31, 2.526], [6.273, 7.442, 2.297], [0.066, 9.459, 7.443], [5.672, 2.685, 4.33], [3.556, 8.606, 2.302], [2.609, 5.47, 7.61], [8.733, 6.457, 8.865], [4.454, 1.871, 7.674], [6.477, 3.109, 7.763], [7.168, 9.484, 7.507], [0.363, 7.72, 4.064], [3.455, 2.607, 3.515], [0.373, 0.039, 4.519], [7.528, 5.746, 6.808], [4.933, 8.127, 4.383], [9.777, 4.121, 2.623], [5.4, 6.247, 9.167], [2.775, 4.726, 8.945], [1.514, 6.537, 7.504], [4.208, 5.769, 2.714], [6.255, 3.59, 6.493], [8.164, 5.488, 7.98], [9.617, 8.694, 8.563], [3.141, 3.247, 2.297], [10.031, 7.821, 1.836], [4.754, 1.939, 3.56], [8.617, 7.755, 8.252], [7.014, 7.085, 6.367], [1.516, 9.666, 7.81], [3.21, 5.499, 0.043], [2.253, 0.623, 7.635], [7.227, 4.579, 5.938], [0.225, 9.238, 2.24]], "H": [[9.848, 6.398, 5.613], [6.645, 5.356, 1.679], [0.639, 0.978, 4.033], [8.516, 0.705, 5.07], [6.083, 7.085, 9.0], [2.39, 4.714, 6.841], [2.523, 8.25, 2.197], [1.924, 9.105, 3.629], [3.558, 5.92, 7.296], [2.966, 1.788, 9.102], [1.697, 4.399, 1.374], [5.923, 7.053, 6.553], [7.553, 8.302, 4.63], [6.82, 4.946, 5.011], [5.193, 9.816, 6.617], [0.538, 6.072, 7.662], [10.072, 8.915, 6.519], [2.658, 5.07, 4.077], [8.833, 9.132, 5.189], [3.368, 9.433, 4.374], [2.363, 0.824, 2.278], [2.026, 0.265, 0.238], [3.511, 8.727, 9.945], [2.323, 5.963, 0.512], [6.287, 3.585, 2.093], [8.086, 5.076, 3.52], [7.28, 6.582, 0.613], [5.965, 5.447, 9.635], [6.053, 5.048, 3.551], [8.062, 2.217, 5.421], [7.995, 6.65, 4.459], [8.082, 6.274, 2.117], [4.984, 8.295, 5.448], [2.013, 6.018, 2.723], [9.672, 6.039, 3.11], [3.536, 3.955, 8.744], [2.407, 7.755, 5.893], [2.865, 6.794, 4.027], [5.314, 3.995, 0.614], [1.8, 2.559, 0.038], [6.515, 9.68, 5.46], [0.88, 0.019, 5.477], [5.101, 5.869, 8.189], [6.336, 0.966, 6.388], [4.868, 5.509, 4.76], [4.079, 8.171, 8.397]], "Si": [[9.978, 2.628, 8.106], [6.961, 9.021, 1.644], [8.717, 3.536, 5.261], [6.487, 9.581, 9.38], [7.106, 2.964, 3.147], [1.781, 8.01, 8.672], [9.832, 4.668, 0.784], [4.413, 0.278, 9.793], [0.675, 9.985, 0.61], [7.103, 1.479, 0.73], [8.062, 3.735, 8.326], [4.129, 4.453, 1.363], [3.603, 0.213, 1.767], [4.567, 7.23, 1.618], [8.675, 9.962, 2.783], [8.2, 3.316, 0.298], [1.246, 3.736, 9.486], [8.761, 0.426, 7.739], [9.277, 1.233, 9.877]]}}, "run_times": ["melt and quenches on learned NEPs in LAMMPS, and an anneal on PET-MAD-S 1.6, 6 runs (131 to 132 atoms): 6,680 to 7,736 s each on 4 vCPUs (AMD EPYC).", "r²SCAN+rVV10 relaxation in VASP, 5 runs (131 to 132 atoms): 404 to 1,200 s each on 16 vCPUs (AMD EPYC, Intel Xeon).", "r²SCAN response to a field in VASP, with no result, 2 runs: 46 to 5,600 s each on 16 vCPUs (AMD EPYC, Intel Xeon).", "r²SCAN+rVV10 elastic constants in VASP, 5 runs (131 to 132 atoms): 619 to 1,639 s each on 16 vCPUs (AMD EPYC, Intel Xeon).", "HSE06 levels in VASP, 4 runs (131 to 132 atoms): 73 to 608 s each on 16 vCPUs (AMD EPYC, Intel Xeon).", "r²SCAN optical spectrum in VASP, 4 runs (131 to 132 atoms): 250 to 465 s each on 16 vCPUs (AMD EPYC, Intel Xeon).", "r²SCAN response to a field in VASP, 2 runs (131 to 132 atoms): 1,689 to 1,692 s each on 16 vCPUs (AMD EPYC).", "r²SCAN+rVV10 force constants in VASP, 2 runs (131 to 132 atoms): 493 to 713 s each on 16 vCPUs (AMD EPYC, Intel Xeon)."]}